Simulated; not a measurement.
{"formula": "Cu6Au12Ge", "space_group": "R-3", "property": "orbital make-up of the electronic states", "method": {"name": "r²SCAN, with Löwdin's projections of the states", "program": "our DFT code", "known_error": "In our tests on 61 crystals, our DFT code and VASP agreed within 0.05 eV on a centre and 1 point on a share nine times in ten, but another choice of orbitals often changes a share by 10 to 60% of itself, and typically moves a centre by 0.1 eV, or by 0.3 for an early metal's d and 0.7 for a metal's p."}, "notes": ["Our DFT code projects the states on free atoms' orbitals, made orthogonal by Löwdin's method, and our own script averages over energy, so counts and shares are approximate.", "A shell's centre is the mean energy of the middle 80% of its filled states, over all its element's atoms, and its marks are the means around their 10% and 90% points. Its count includes its share of the bonds, so a formally empty shell has one too.", "Energies are from the Fermi level, and states are counted down to −12 eV, or −17 for Ge 4s and Ge 4p. A shell may have gaps between its marks, so its centre is a mean and needn't be a level. Weight in a distant band can pull a mark far out, and the centre too.", "Densities of states are of both spins, and are converged to about 5%, except beside narrow peaks and in dips. Those at the Fermi level are averaged over about 0.1 eV, so beside a steep edge they take in its tail.", "These states are calculated without spin–orbit coupling, which would split Au 5d."], "caution": "Some of these results are doubtful; see the notes after them.", "values": {"filled_shells": {"Cu 3d": {"electrons_per_atom": 9.8, "centre_eV": -2.41, "lower_mark_eV": -4.2, "upper_mark_eV": -1.7}, "Au 5d": {"electrons_per_atom": 9.7, "centre_eV": -4.69, "lower_mark_eV": -6.5, "upper_mark_eV": -2.4}, "Ge 4s": {"electrons_per_atom": 1.8, "centre_eV": -8.17, "lower_mark_eV": -10.7, "upper_mark_eV": -1.5}, "Ge 4p": {"electrons_per_atom": 2.9, "centre_eV": -4.37, "lower_mark_eV": -7.7, "upper_mark_eV": -0.6}}, "states_at_the_fermi_level_per_eV_per_atom": 0.28, "mean_states_per_eV_per_atom_in_ranges_from_the_fermi_level": {"−1.5 to 0 eV": 0.33, "−0.3 to 0 eV": 0.26, "0 to 0.3 eV": 0.3, "0 to 1.5 eV": 0.27}, "shares_at_the_fermi_level_percent": {"Au 5d": 19, "Ge 4p": 12, "Cu 3d": 11, "Ge 4s": 1, "the rest": 57}, "states_at_the_fermi_level_per_eV_per_atom_of_its_element": {"Cu 3d": 0.1, "Au 5d": 0.085, "Ge 4s": 0.078, "Ge 4p": 0.62}}, "structure": {"cell": {"a": 12.307, "c": 6.868}, "sites": [["Cu", "18f", 0.0319, 0.2828, 0.3299], ["Au", "18f", 0.0025, 0.1389, 0.6614], ["Au", "18f", 0.0624, 0.5571, 0.6715], ["Ge", "3a", 0, 0, 0]], "relaxed_in": "r²SCAN", "starting_structure": "a calculated one from the Alexandria database"}, "ground_state": {"method": "r²SCAN", "program": "our DFT code", "energy_above_hull_meV_per_atom": 62, "magnetic_order": "none"}, "notes_on_the_results": {"notes": ["Within 1.5 eV of the Fermi level the density of states, per eV and atom and averaged over about 0.1 eV, is highest (0.51) at the lower end of that range. Within 1.5 eV of the Fermi level it is lowest (0.21) at +1.40 eV.", "The rest of the states lies in shells that aren't named, such as most elements' outer s, or in no orbital, as between the atoms. At the Fermi level it is so large that the named shells are a poor description. Most metals' empty p shells aren't projected on, so their neighbours' counts and shares take in part of that weight."]}, "run_times": {"this_property": ["Our DFT code, r²SCAN single point with density of states (19 atoms, 6×6×6 k-mesh, 12×12×12 k-mesh for the density of states): 3.0 min on 16 vCPUs (Intel Xeon)."]}}